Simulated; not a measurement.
{"film": "Ni2Al3", "face": "Ni₂Al₃(10-11)", "precursor": "Ni(dmap)2", "co_reactants": ["AlH(CH3)2"], "abbreviations": {"Hdmap": "1-dimethylamino-2-propanol, C5H13NO", "dmap": "1-dimethylamino-2-propoxide, C5H12NO"}, "about": "A calculated cycle of thermal atomic layer deposition (ALD), in growth on one face of the film itself, so it says nothing of nucleation on another material. Its values are calculated, and use a measurement only where they say so. The precursor and the process may never have been tried, and volatility wasn't calculated. * marks an adsorbed species, (g) a gas and (s) a solid. Formulas show which atoms are joined, and no multiple bonds.", "caveat": "In rev-vdW-DF2's tests of this slab with Cl, CO and an adatom, a finer k-mesh than the energies' moved an energy of adsorption by up to 0.01 eV (0.9%), a wider cell (where the site was the same) by 0.01 eV (0.9%), and more held layers by 0.04 eV (2.9%), where the percentages are of those energies' mean size.", "series": ["Thermal ALD on Ni₂Al₃(10-11) with AlH(CH3)2, in which the metal's precursor changes", "Thermal ALD on Ni₂Al₃(10-11) from Ni(dmap)2, in which the co-reactant changes", "Thermal ALD from Ni(dmap)2 and AlH(CH3)2, in which the film or its face changes"], "conditions": "Ni(dmap)2 at 10 Pa for 2 s, then AlH(CH3)2 at 100 Pa for 10 s, each followed by 5 s in vacuum. Single AlH(CH3)2 units are in equilibrium with larger molecules, which are taken to land as such units with no barrier.", "method": {"slab": "The slab was cut from the crystal at rev-vdW-DF2's lattice (a = 4.023, c = 4.895 Å), and is 8.5 Å thick, with its lowest 56% of atoms held and Al outermost. In rev-vdW-DF2 it had the lowest surface energy of 27 endings of 9 low-index faces that aren't polar, each in its smallest cell, at chemical potentials midway between those of the film's equilibria with its two neighbouring solids.", "dft": "Plane-wave PAW DFT in our DFT code. Each adsorbed fragment and each step was calculated alone on a slab about 11 to 14 Å wide. Learned potentials proposed poses and paths, and rev-vdW-DF2 gave the structures and the adsorbates' harmonic vibrations. r²SCAN+rVV10, optB88-vdW and RPBE are single points on those. optB88-vdW is close kin to rev-vdW-DF2, so their agreement shows little. RPBE has no dispersion, and can leave a molecule unbound on those structures, which acts as a false barrier to its landing, so its kinetics means little for bulky precursors.", "network": "The steps were listed by rule: the loss of each ligand, the scissions of small fragments, chosen transfers of H and of ligands, and the ways to volatile products. A step outside that list may be faster. A metal complex or silane that any of our cycles doses is taken only in the pose in which it lands, even where a step makes it on the face. Some have a form that is lower by 0.2 to about 2 eV, so such a step can be far too slow. A larger ligand breaks down only by the one or two routes that a rough search with the learned potential PET-MAD found easiest, and takes H in one order. That choice matters: for one Ru precursor, adding other cycles' carbon fragments cut the growth 7 to 600 times, and the precursor's own deposition thousands of times. The co-reactant by itself runs on all this cycle's steps, which depend on the precursor's ligands, so its own deposit, and whether growth counts as self-limited, can differ greatly between cycles on one face.", "rates": "Harmonic transition-state theory, on the adsorbates' own modes less a saddle's lowest, with those under 50 cm⁻¹ raised to that, and ideal gases with their full entropy. There's no tunnelling, and equivalent paths count once. Diffusion and a molecule's landing in its adsorbed state are assumed to have no barrier. An atom joins or leaves a solid, with no barrier, as a bare adatom. On a flat face a lone one usually lies well above the solid, so the last ligand may leave more easily at a real step or island. A metal atom can also do so with one of the face's O, as at a kink, and in a further run with one halogen. Either can give etching, which may or may not be real. Where DFT's layers of a compound film's own elements, or of Al or Zn, gather into islands, atoms also pass straight between those and the solids, which can speed etching as well as growth, though a step's values are a lone adatom's. Other atoms first have to leave theirs.", "simulation": "Our own mean-field rate equations, with 15 sites a nm² and nothing fitted to measurements, ran from the clean face for up to 100 cycles. Residues can go on building up for thousands, so even a growth that isn't marked as still changing may later fall, or stop. By-products never return, one with a metal, Si or B but no C or H leaves no faster than its vapour pressure in that functional allows (where it isn't also a reactant, and the calculated solids and 100 Pa of O2 can make it up; RPBE's is often many powers of ten above the others', and can give false etching), and the face keeps its structure. In a cycle, residues stay on top and block the face, and a solid that their chemical potentials favour is only noted. The precursor was also run by itself, on the steps that all its cycles on this face share, and once more with its metal's carbides, nitrides, oxides and phosphides free to grow and one atomic layer of the film within reach. Any carbon of its own can also become graphite, with no barrier, in a third such run, and in no other. In those three its own O, and its N except on a nitride, are crowded as its other fragments are. No other solid has a surface of its own, so the model can miss the growth of an oxide that ends a real window. The cycles ended sooner only where they repeated exactly, or were very slow to integrate. Any others are marked as still changing if their deposit varied by over 5% plus 0.005 atoms a nm² in the last 30, unless they swing. A swing's mean can depend on the time steps. The metal and each calculated compound of the film's two elements can grow, with no barrier to nucleation or to mixing, though a bare metal atom reaches a compound only through its pure solid, and one atomic layer of the earlier film can react in each cycle, or in the whole of a reactant's run by itself. Many windows rest on that depth. Bare foreign adatoms that are under 1e-20 a site name no solid, unless the face also holds islands of them, or bare carbon chains.", "crowding": "A fragment's binding weakens as in DFT's layers of it, or of one with the same two or more atoms other than H, and steeply beyond the densest, which a small cell can make too sharp for a large ligand. Any other, and NH3, is raised by the layer's spreading pressure times its van der Waals footprint, and if it's volatile by at most its binding. Any attraction in DFT's layers is left out, unless single atoms gather into islands. A gas with a calculated vapour pressure counts as volatile above 1e-4 Pa, a sharp switch that can itself start or stop the growth. Only this cycle's own layers lend their curves, so another cycle on this face may crowd the same fragment differently. A molecule that may lie on top of the layer takes almost no room, so one that evaporates slowly can pile up past a layer. A metal complex's saddle is raised as its reactants are, and any other by the mean of its two sides. There are no hydrogen bonds between unlike species, so NH3 and H2O are hindered too much. In 5678 of our rev-vdW-DF2 calculations of a fragment or a saddle in a layer of another, made after this rule was chosen, the mean rise was 0.52 eV, and 0.80 eV by this rule, whose mean error was 0.50 eV (77% of the rises' mean size). 40% of those layers were of O, CO, Cl or F, and 75% on pure metals. A full layer can jam, since a step's products need their whole size in it, which can give a false lack of growth. Growth can be very sensitive to those sizes: making one residue 7% smaller cut one cycle's a hundredfold, and giving fragments that differ only in H their own sizes, in place of one, moved some onsets by over 200 K, in several functionals alike. The model also assumes that H crowds only H, that bare metal atoms crowd only each other, that a co-reactant's own O, N, halogen, Si, B, Al or Zn species crowd only each other (but for O beside a halide or oxide precursor), and that all the rest crowd each other. In DFT's layers those groups do crowd each other. The assumption stands in for a real layer's defects and for reactions on top of it, so the groups' amounts can add up to more than a real face holds. One further run has a single group. Where a layer was calculated in two cells, and its lone fragment binds more strongly in the wider one than in the narrower, that gain is left out, as is any smaller repulsion."}, "checks_against_measurements": ["This model missed our pass mark against published processes (70% of each outcome right, and temperatures within 50 K, better than guessing their median and 75% in order). So did an earlier version, whose cases guided its changes. It ran at its own doses, on flat faces, and is fitted to no case, but wasn't built blind to any. Growth counted, self-limited or not, at any temperature that the paper tried, unless one foreign solid stayed favoured. The figures are rev-vdW-DF2's. Its new cases are too few for a pass. Of 6 processes that grew the metal, it grew it in 3, but all of those are just old cases with one more dose. In 6 that grew an oxide or a nitride, it grew no metal, but nothing else either. For 7 precursors, its temperatures of decomposition were a mean 219 K from the published ones (42% of the absolute temperature; +162 K with its sign), or 120 K (23%; +40 K) if their carbon can become graphite, against 85 K for guessing their median. Many of the published ones are only upper bounds, and one is disputed. On the old cases, which are no test of the changes, it grew the metal in 19 of the 24 that did (RPBE in 4, and rev-vdW-DF2 in 2 if every adsorbate crowds every other), and wrongly in 3 of the 11 that didn't. It was off by 78 K (16%; +58 K) in 18 lowest reported temperatures of growth, against 47 K for guessing, and by 267 K (50%; +255 K) in 8 of decomposition, or 126 K (24%; +37 K) with graphite, against 86 K. Temperatures outside 50 to 650 °C count as those ends, and without graphite 9 of the 15 precursors didn't decompose below 650 °C. Most of the processes that grew the metal burn the ligands of Ru, Rh or Ir, and none confirms the model's growth from a chloride, or of a silicide or an aluminide.", "The model also missed our pass mark on published processes for Co, Cu, Ni, Pt, W and four nitrides, with no silicide or aluminide among them. They were listed beforehand, but the model was then changed after runs on closely related cycles, and a few weren't calculated. In rev-vdW-DF2 it grew the metal in 13 of 15 that did (7 if every adsorbate crowds every other, and 4 in RPBE), though two of those were only a Cu precursor's own decomposition. The count stayed at 13 until more of nitrogen's steps were added, which made it 14, but that came after these results had been seen, so the gain is no test. It grew the metal in just 2 of 12 more that had been set aside as poorer tests. It grew a conducting nitride in 2 of 10 that did, and only from 450 °C. Of 28 that gave an oxide, another nitride or nothing, it wrongly grew the conductor in 11 (4 with that crowding), and nothing in 14. With O₂ or O₃ as the only co-reactant, all 12 processes of Co, Cu, Ni and W really gave oxides, but it gave the metal in 7. It was off by a mean 122 K (23% of the absolute temperature; +89 K with its sign) in 11 lowest reported temperatures of growth, most of all on the nitrides, against 79 K for guessing their median. In 11 temperatures of decomposition, many only bounds and none on Cu or Ni, it was off by 264 K (51%; +264 K), or 135 K (26%; +84 K) with graphite, against 66 K. Those figures count as 650 °C the 2 that didn't grow below that, and the 7 that didn't decompose (1 with graphite).", "Every one was too far uphill in every method, so the methods' spread doesn't show this error. VASP repeated three of them in all but RPBE, and was a further 0.05 to 0.36 eV uphill (2% to 13% of the error). In rev-vdW-DF2, 93 differences between them of over 0.3 eV (5.1 on average) were 15% off, and 95% had the right sign. So rev-vdW-DF2 missed our pass mark (0.5 eV and 15%). For 3 that burn two precursors' ligands, the mean absolute error was 5.53 eV (8.9% of the mean size) in rev-vdW-DF2, 4.46 (7.1%) in r²SCAN+rVV10, 5.67 (9.1%) in optB88-vdW and 4.88 (7.8%) in RPBE. So rev-vdW-DF2 missed our pass mark (the same).", "Against 15 barriers of small molecules on Ru, Rh, Ir and NiAl, derived from measurements (three are those of functionals that match molecular beams, one of them RPBE), the mean absolute error was 0.41 eV (46% of the mean size) in rev-vdW-DF2, 0.50 (55%) in r²SCAN+rVV10, 0.35 (39%) in optB88-vdW and 0.16 (18%) in RPBE. On average rev-vdW-DF2 put the 7 from the gas 0.56 eV (77%) too low, the 5 splittings on the surface 0.29 eV (31%) too low and the 3 recombinations 0.28 eV (22%) too high. In rev-vdW-DF2, 29 differences between them of over 0.2 eV (0.87 on average) were 58% off, and 86% had the right sign. So rev-vdW-DF2 missed our pass mark (0.2 eV and 25%, with differences under 50% off and 85% right in sign). RPBE met it. Trends between faces are barely tested. No measured case had a halogen, a precursor or a large ligand, or was on Mo or a silicide.", "Against 9 binding energies of H, O and small molecules on Ru, Rh and Ir, derived from measurements, the mean absolute error was 0.33 eV (29% of the mean size) in rev-vdW-DF2, 0.49 (43%) in r²SCAN+rVV10, 0.33 (29%) in optB88-vdW and 0.29 (25%) in RPBE. In rev-vdW-DF2, all of them were too strong. RPBE's error is mostly that of NH₃ and two alkanes, which it binds too weakly or not at all. In rev-vdW-DF2, 7 differences between them of over 0.2 eV (0.61 on average) were 25% off, and 100% had the right sign. So rev-vdW-DF2 missed our pass mark (0.2 eV and 25%, with differences under 50% off and 85% right in sign). Trends between faces are barely tested. No measured case had a halogen, a precursor or a large ligand, or was on Mo or a compound."], "this_network": {"fragments": 91, "steps": {"with a saddle": 143, "with no saddle on their lowest proposed path": 1}, "layers": 20}, "how_steps_are_given": "Each functional's list is the reaction energy and the barrier (electronic, in eV), and log10 of the rate constant per second at 200, 300 and 400 °C. All are for the bare face, and count from reactants that lie apart, so crowding changes them. A rate is the constant times each reactant's coverage, and a landing's is for one site at its dose's pressure. The bonds and the prefactor are rev-vdW-DF2's, and the prefactor goes with the electronic barrier at 300 °C. The lists of fastest steps rank only scissions, chosen transfers and desorption, and not additions or most other reverse steps, which may be faster.", "cycle": {"simulation": "rev-vdW-DF2's at 50 °C", "outcome": "growth; a dose converts or removes nearly all of the main solid within reach, so the amounts may depend on that assumed depth; the co-reactant by itself, from the clean face, goes on depositing its own metal", "its last cycle's balance for each Ni atom, to two figures, without traces but with side reactions, which an endless supply of gas can make huge": "Ni(dmap)2(g) + 1.1 [AlH(CH3)2]2(g) + 6.9 AlH(CH3)2(g) → 0.36 Ni2Al3(s) + 0.26 NiAl3(s) + 1.3 Al(dmap)(CH3)2(g) + 0.73 AlH2(dmap)(g) + 5.3 Al(CH3)3(g) + 3.8 H2(g)", "doubt": "For its gases to leave at 50 °C, the model's crowding has to weaken their binding: AlH2(dmap)'s by at least 1.2 eV. On a real face they may stay, or react in another way.", "route": "One closed route along that cycle's net flows, for one unit of Ni2Al3. Others run beside it, so its net reaction needn't be the balance.", "net": {"reaction": "2 Ni(dmap)2(g) + 13/2 [AlH(CH3)2]2(g) → Ni2Al3(s) + 4 Al(dmap)(CH3)2(g) + 6 Al(CH3)3(g) + 13/2 H2(g)", "electronic energy, and free energy at 200, 300 and 400 °C with each gas at 1 bar, in eV": {"rev-vdW-DF2": [-7.07, -12.66, -13.73, -14.8], "r²SCAN+rVV10": [-6.69, -12.27, -13.34, -14.42], "optB88-vdW": [-6.51, -12.1, -13.17, -14.25], "RPBE": [-7.05, -12.64, -13.71, -14.78]}, "agreement": "The functionals agree on the sign at 300 °C, where they differ by up to 0.56 eV, or 4% of its mean size.", "by_other_methods": {"about": "Enthalpy at 298 K, partly from measurement. The gases and the solid's free atoms are in each method, in Gaussians, with rev-vdW-DF2's vibrations. The atoms condense by their elements' measured enthalpies of sublimation (CRC Handbook, 2000), and a compound forms from its elements in rev-vdW-DF2. It has no spin–orbit coupling, whose lowering of a heavy atom would put deposition further downhill. No rate or simulation uses it. Against the tabulated enthalpies of 12 reductions of gaseous halides and oxides by H₂, the mean absolute error was 0.46 eV (20% of the mean size) in ωB97M-V, 0.55 (23%) in ωB97M(2) and 0.35 (15%) in CCSD(T). So ωB97M-V missed our pass mark (0.5 eV and 15%). On the 26 reactions by which the slabs' methods were checked, the mean absolute error was 0.72 eV (21% of the mean size) in ωB97M-V, 0.85 (25%) in ωB97M(2) and 0.32 (9.4%) in CCSD(T). On the 3 that burn ligands, the mean absolute error was 1.68 eV (2.7% of the mean size) in ωB97M-V, 1.68 (2.7%) in ωB97M(2) and 0.32 (2.1%) in CCSD(T) (on the 1 that gave a value). No scored case had Rh or Ir. The double hybrid ωB97M(2) can break down on Ni and Co complexes: it gives 4.0 eV for Ni(CO)4 → Ni + 4 CO, over twice CCSD(T)'s 1.9. No scored case had Co.", "enthalpy_at_25_°C_eV": {"CCSD(T)": -6.65, "ωB97M-V": -8.03, "ωB97M(2)": -5.98}}}, "doses": [{"dose": "Ni(dmap)2", "sum": "2/3 NiAl3(s) + 2 Ni(dmap)2(g) → 2 NiAl(s) + 2/3 Ni(dmap)* + 10/3 dmap*", "steps": [{"step": "Ni(dmap)2(g) → Ni(dmap)2*", "times": "2", "rev-vdW-DF2": [-5.39, 0.0, 3.7, 3.7, 3.6], "r²SCAN+rVV10": [-5.49, 0.0, 3.7, 3.7, 3.6], "optB88-vdW": [-5.6, 0.0, 3.7, 3.7, 3.6], "RPBE": [-3.44, 0.0, 3.7, 3.7, 3.6]}, {"step": "Ni(dmap)2* → Ni(dmap)* + dmap*", "times": "2", "rev-vdW-DF2": [-0.92, 0.33, 9.7, 10.3, 10.7], "r²SCAN+rVV10": [-0.83, 0.47, 8.2, 9.1, 9.7], "optB88-vdW": [-0.9, 0.3, 10.0, 10.6, 11.0], "RPBE": [-1.13, 0.45, 8.4, 9.3, 9.8], "log10_prefactor": 13.2}, {"step": "Ni(dmap)* → Ni* + dmap*", "times": "4/3", "rev-vdW-DF2": [0.2, 0.8, 4.0, 5.5, 6.5], "r²SCAN+rVV10": [0.34, 0.9, 3.0, 4.6, 5.8], "optB88-vdW": [0.18, 0.79, 4.1, 5.5, 6.6], "RPBE": [0.25, 0.94, 2.4, 4.2, 5.4], "log10_prefactor": 12.5}, {"step": "Ni* → Ni(s)", "times": "4/3", "reaction_energy_eV": {"rev-vdW-DF2": 0.06, "r²SCAN+rVV10": -0.2, "optB88-vdW": 0.13, "RPBE": 0.2}}, {"step": "1/2 NiAl3(s) → 1/2 NiAl(s) + Al*", "times": "4", "reaction_energy_eV": {"rev-vdW-DF2": 0.09, "r²SCAN+rVV10": 0.14, "optB88-vdW": 0.04, "RPBE": 0.05}}, {"step": "1/3 Ni(s) + Al* → 1/3 NiAl3(s)", "times": "4", "reaction_energy_eV": {"rev-vdW-DF2": -0.47, "r²SCAN+rVV10": -0.54, "optB88-vdW": -0.41, "RPBE": -0.43}}]}, {"dose": "AlH(CH3)2", "sum": "2 NiAl(s) + 2/3 Ni(dmap)* + 13/2 [AlH(CH3)2]2(g) + 10/3 dmap* → Ni2Al3(s) + 2/3 NiAl3(s) + 4 Al(dmap)(CH3)2(g) + 6 Al(CH3)3(g) + 13/2 H2(g)", "steps": [{"step": "Ni(dmap)* → Ni* + dmap*", "times": "2/3", "values": "as above"}, {"step": "[AlH(CH3)2]2(g) → 2 AlH(CH3)2*", "times": "13/2", "rev-vdW-DF2": [-2.11, 0.0, 4.8, 4.4, 2.9], "r²SCAN+rVV10": [-2.14, 0.0, 4.9, 4.8, 4.2], "optB88-vdW": [-2.23, 0.0, 4.8, 4.5, 3.1], "RPBE": [-1.3, 0.0, 4.7, 3.1, 1.5]}, {"step": "AlH(CH3)2* → AlH(CH3)* + CH3*", "times": "13", "rev-vdW-DF2": [-0.46, 0.18, 10.0, 10.4, 10.6], "r²SCAN+rVV10": [-0.53, 0.09, 11.1, 11.2, 11.3], "optB88-vdW": [-0.41, 0.27, 9.1, 9.6, 10.0], "RPBE": [-0.5, 0.31, 8.7, 9.2, 9.6], "log10_prefactor": 12.0}, {"step": "AlH(CH3)* → Al(CH3)* + H*", "times": "13", "rev-vdW-DF2": [-0.14, 0.25, 10.6, 11.1, 11.4], "r²SCAN+rVV10": [-0.17, 0.27, 10.4, 10.9, 11.2], "optB88-vdW": [-0.17, 0.23, 10.8, 11.2, 11.5], "RPBE": [-0.13, 0.27, 10.4, 10.9, 11.2], "log10_prefactor": 13.3}, {"step": "Al(CH3)* → Al* + CH3*", "times": "3", "rev-vdW-DF2": [-0.22, 0.72, 4.6, 5.9, 6.8], "r²SCAN+rVV10": [-0.18, 0.81, 3.6, 5.1, 6.1], "optB88-vdW": [-0.22, 0.76, 4.2, 5.5, 6.5], "RPBE": [-0.11, 0.93, 2.4, 4.0, 5.2], "log10_prefactor": 12.2}, {"step": "Al(CH3)* + CH3* → Al(CH3)2*", "times": "10", "rev-vdW-DF2": [0.64, 0.66, 5.2, 6.4, 7.3], "r²SCAN+rVV10": [0.61, 0.66, 5.1, 6.4, 7.2], "optB88-vdW": [0.7, 0.7, 4.7, 6.0, 6.9], "RPBE": [0.75, 0.76, 4.1, 5.5, 6.5], "log10_prefactor": 12.2}, {"step": "Al(CH3)2* + dmap* → Al(dmap)(CH3)2*", "times": "4", "rev-vdW-DF2": [0.07, 0.57, 7.2, 8.3, 9.0], "r²SCAN+rVV10": [0.1, 0.67, 6.1, 7.3, 8.2], "optB88-vdW": [0.0, 0.49, 8.0, 8.9, 9.6], "RPBE": [0.3, 0.64, 6.5, 7.6, 8.5], "log10_prefactor": 13.3}, {"step": "Al(dmap)(CH3)2* → Al(dmap)(CH3)2(g)", "times": "4", "rev-vdW-DF2": [1.83, 1.83, 0.1, 3.4, 5.6], "r²SCAN+rVV10": [1.95, 1.95, -1.2, 2.3, 4.7], "optB88-vdW": [1.92, 1.92, -0.9, 2.5, 4.9], "RPBE": [0.31, 0.31, 13.0, 13.1, 13.1], "log10_prefactor": 19.5}, {"step": "Al(CH3)2* + CH3* → Al(CH3)3*", "times": "6", "rev-vdW-DF2": [0.58, 0.58, 6.3, 7.4, 8.2], "r²SCAN+rVV10": [0.64, 0.66, 5.4, 6.6, 7.5], "optB88-vdW": [0.58, 0.58, 6.4, 7.5, 8.2], "RPBE": [0.65, 0.65, 5.6, 6.8, 7.6], "log10_prefactor": 12.5}, {"step": "Al(CH3)3* → Al(CH3)3(g)", "times": "6", "rev-vdW-DF2": [1.17, 1.17, 5.8, 7.8, 9.2], "r²SCAN+rVV10": [1.32, 1.32, 4.2, 6.5, 8.1], "optB88-vdW": [1.18, 1.18, 5.7, 7.8, 9.2], "RPBE": [0.38, 0.38, 13.0, 13.1, 13.1], "log10_prefactor": 18.1}, {"step": "2 NiAl(s) + Al* → Ni2Al3(s)", "reaction_energy_eV": {"rev-vdW-DF2": -0.41, "r²SCAN+rVV10": -0.47, "optB88-vdW": -0.44, "RPBE": -0.33}}, {"step": "2 H* → H2*", "times": "13/2", "rev-vdW-DF2": [0.8, 1.05, 2.4, 4.2, 5.6], "r²SCAN+rVV10": [0.92, 1.19, 0.9, 3.0, 4.5], "optB88-vdW": [0.87, 1.13, 1.5, 3.5, 5.0], "RPBE": [0.73, 1.05, 2.3, 4.2, 5.6], "log10_prefactor": 13.4}, {"step": "H2* → H2(g)", "times": "13/2", "rev-vdW-DF2": [0.05, 0.05, 11.5, 11.4, 11.3], "r²SCAN+rVV10": [0.05, 0.05, 11.5, 11.4, 11.3], "optB88-vdW": [0.06, 0.06, 11.3, 11.3, 11.2], "RPBE": [-0.01, 0.0, 12.1, 11.9, 11.8], "log10_prefactor": 11.8}, {"step": "Ni* → Ni(s)", "times": "2/3", "values": "as above"}, {"step": "1/3 Ni(s) + Al* → 1/3 NiAl3(s)", "times": "2", "values": "as above"}]}]}, "competing_reactions": {"fastest_steps_of_each_reactant_and_ligand": {"Ni(dmap)2*": [{"step": "Ni(dmap)2* → Ni(dmap)* + dmap*", "values": "as above"}, {"step": "Ni(dmap)2* → Ni(CH3N(CH3)CH2C(CH3)O)(dmap)* + H*", "rev-vdW-DF2": [0.22, 1.42, 0.5, 2.9, 4.5], "r²SCAN+rVV10": [0.25, 1.42, 0.6, 2.9, 4.6], "optB88-vdW": [0.17, 1.41, 0.7, 3.0, 4.6], "RPBE": [0.52, 1.49, -0.2, 2.3, 4.0], "log10_prefactor": 15.4}, {"step": "Ni(dmap)2* + H* → Ni(dmap)* + Hdmap*", "rev-vdW-DF2": [0.8, 1.86, -5.8, -2.4, 0.0], "r²SCAN+rVV10": [0.94, 2.07, -8.0, -4.2, -1.6], "optB88-vdW": [0.95, 1.97, -6.9, -3.4, -0.8], "RPBE": [0.49, 1.87, -6.0, -2.6, -0.2], "log10_prefactor": 13.9}, {"step": "Ni(dmap)2* → Ni(dmap)2(g)", "rev-vdW-DF2": [5.39, 5.39, -37.8, -28.0, -21.1], "r²SCAN+rVV10": [5.49, 5.49, -38.9, -28.9, -21.8], "optB88-vdW": [5.6, 5.6, -40.1, -29.8, -22.6], "RPBE": [3.44, 3.44, -17.0, -10.8, -6.4], "log10_prefactor": 19.4}], "AlH(CH3)2*": [{"step": "AlH(CH3)2* → AlH(CH3)* + CH3*", "values": "as above"}, {"step": "AlH(CH3)2* → Al(CH3)2* + H*", "rev-vdW-DF2": [0.05, 0.56, 6.3, 7.3, 8.0], "r²SCAN+rVV10": [-0.09, 0.51, 6.9, 7.8, 8.4], "optB88-vdW": [0.12, 0.64, 5.6, 6.7, 7.5], "RPBE": [0.13, 0.67, 5.1, 6.4, 7.2], "log10_prefactor": 12.3}, {"step": "AlH(CH3)2* → AlH(CH3)2(g)", "rev-vdW-DF2": [1.83, 1.83, -1.6, 1.6, 3.8], "r²SCAN+rVV10": [1.94, 1.94, -2.9, 0.6, 3.0], "optB88-vdW": [1.9, 1.9, -2.4, 1.0, 3.3], "RPBE": [1.33, 1.33, 3.7, 5.9, 7.5], "log10_prefactor": 17.6}], "dmap*": [{"step": "dmap* → CH3CHCH2N(CH3)CH3* + O*", "rev-vdW-DF2": [-1.6, 1.25, 1.2, 3.4, 4.9], "r²SCAN+rVV10": [-1.72, 1.27, 1.0, 3.2, 4.8], "optB88-vdW": [-1.67, 1.22, 1.6, 3.7, 5.2], "RPBE": [-1.5, 1.42, -0.6, 1.9, 3.7], "log10_prefactor": 14.4}, {"step": "dmap* → CH3N(CH3)CH2C(CH3)O* + H*", "rev-vdW-DF2": [-0.05, -1.5, 1.1, 3.0], "r²SCAN+rVV10": [-0.04, 1.66, -2.4, 0.4, 2.3], "optB88-vdW": [-0.12, 1.59, -1.7, 1.0, 2.9], "RPBE": [0.05, 1.6, -1.8, 0.9, 2.8], "log10_prefactor": 15.0}], "CH3*": [{"step": "CH3* → CH2* + H*", "rev-vdW-DF2": [-0.02, 1.44, -1.7, 0.7, 2.4], "r²SCAN+rVV10": [0.0, 1.56, -2.9, -0.3, 1.5], "optB88-vdW": [-0.07, 1.49, -2.2, 0.3, 2.1], "RPBE": [0.02, 1.5, -2.4, 0.2, 1.9], "log10_prefactor": 13.4}, {"step": "CH3* → CH3(g)", "rev-vdW-DF2": [2.63, 2.63, -11.2, -6.5, -3.3], "r²SCAN+rVV10": [2.53, 2.53, -10.2, -5.7, -2.6], "optB88-vdW": [2.64, 2.64, -11.3, -6.7, -3.4], "RPBE": [2.27, 2.27, -7.3, -3.3, -0.6], "log10_prefactor": 16.6}]}, "the_precursor_alone": {"about": "One dose and purge of the precursor on the clean face at 400 °C, in rev-vdW-DF2's simulation.", "gases_given_off_less_taken_up_per_nm2": {"CH3N(CH3)CH2C(CH3)O(g)": 8100, "H2(g)": 4100, "Ni(dmap)2(g)": -4100, "CH3CHCHN(CH3)CH3(g)": 9.1, "CH3NCH2(g)": 2.1, "CH3CHCH2(g)": 1.9, "Hdmap(g)": 0.79}, "left_on_each_nm2": {"Ni*": 12, "O*": 11, "CH2CC*": 0.2, "CH3NCH*": 0.18, "CH*": 0.1, "CHCHCH*": 0.098}, "one_of_its_routes": "Ni(dmap)2(g) → Ni(s) + 2 CH3N(CH3)CH2C(CH3)O(g) + H2(g)", "steps": [{"step": "Ni(dmap)2(g) → Ni(dmap)2*", "values": "as above"}, {"step": "Ni(dmap)2* → Ni(dmap)* + dmap*", "values": "as above"}, {"step": "Ni(dmap)* → Ni(CH3N(CH3)CH2C(CH3)O)* + H*", "times": "2", "rev-vdW-DF2": [0.43, 1.5, -0.5, 1.9, 3.7], "r²SCAN+rVV10": [0.46, 1.49, -0.5, 1.9, 3.7], "optB88-vdW": [0.37, 1.47, -0.3, 2.1, 3.8], "RPBE": [0.55, 1.59, -1.5, 1.1, 3.0], "log10_prefactor": 15.1}, {"step": "Ni(CH3N(CH3)CH2C(CH3)O)* → Ni* + CH3N(CH3)CH2C(CH3)O*", "times": "2", "rev-vdW-DF2": [-0.29, 3.9, 5.3, 6.3], "r²SCAN+rVV10": [-0.16, 0.85, 3.1, 4.7, 5.8], "optB88-vdW": [-0.31, 0.81, 3.6, 5.0, 6.1], "RPBE": [-0.24, 0.99, 1.7, 3.5, 4.7], "log10_prefactor": 12.2}, {"step": "Ni* + dmap* → Ni(dmap)*", "rev-vdW-DF2": [-0.2, 0.61, 6.4, 7.5, 8.3], "r²SCAN+rVV10": [-0.34, 0.56, 6.9, 7.9, 8.6], "optB88-vdW": [-0.18, 0.62, 6.3, 7.4, 8.2], "RPBE": [-0.25, 0.69, 5.4, 6.7, 7.6], "log10_prefactor": 12.8}, {"step": "CH3N(CH3)CH2C(CH3)O* → CH3N(CH3)CH2C(CH3)O(g)", "times": "2", "rev-vdW-DF2": [3.17, 3.17, -12.5, -6.8, -2.8], "r²SCAN+rVV10": [3.34, 3.34, -14.4, -8.3, -4.1], "optB88-vdW": [3.31, 3.31, -14.0, -8.0, -3.8], "RPBE": [1.73, 1.73, 2.8, 5.8, 7.9], "log10_prefactor": 21.1}, {"step": "2 H* → H2*", "values": "as above"}, {"step": "H2* → H2(g)", "values": "as above"}, {"step": "Ni* → Ni(s)", "values": "as above"}]}, "by_thermodynamics": {"about": "Each reactant's most favourable overall reaction by itself or with the film, whatever its rate, among the calculated solids and this network's gases, by rev-vdW-DF2's free energy at 300 °C.", "Ni(dmap)2": {"reaction": "13/3 Ni2Al3(s) + Ni(dmap)2(g) → 2/3 Al2O3(s) + 29/3 NiAl(s) + 2 AlN(s) + 4 C(s) + 6 CH4(g)", "electronic energy, and free energy at 200, 300 and 400 °C with each gas at 1 bar, in eV": {"rev-vdW-DF2": [-15.43, -19.27, -19.95, -20.61], "r²SCAN+rVV10": [-16.45, -20.3, -20.97, -21.64], "optB88-vdW": [-15.83, -19.67, -20.35, -21.01], "RPBE": [-14.55, -18.4, -19.07, -19.74]}, "agreement": "The functionals agree on the sign at 300 °C, where they differ by up to 1.90 eV, or 9% of its mean size."}, "AlH(CH3)2": {"reaction": "AlH(CH3)2(g) → 1/4 Al4C3(s) + H2(g) + 5/4 CH4(g)", "electronic energy, and free energy at 200, 300 and 400 °C with each gas at 1 bar, in eV": {"rev-vdW-DF2": [-1.36, -1.75, -1.82, -1.89], "r²SCAN+rVV10": [-1.48, -1.88, -1.94, -2.01], "optB88-vdW": [-1.33, -1.72, -1.79, -1.85], "RPBE": [-0.99, -1.39, -1.45, -1.52]}, "agreement": "The functionals agree on the sign at 300 °C, where they differ by up to 0.49 eV, or 28% of its mean size."}}, "decomposition_in_the_gas": {"method": "Single points in Gaussian bases in our DFT code, on PBE0-D3(BJ) structures, for the single steps that a search with the learned potential OrbMol-v2 found likeliest. Saddles have transition-state theory's rates, and bonds that break without one a ceiling, from rejoining at every collision. The rates are for 10 Pa of the vapour in 100 Pa of N2, and are forward ones alone, so less is lost where the products rejoin. Surfaces, chains and routes of several steps aren't counted, and can be far faster. Against 5 measured rates of silanes' and aluminium alkyls' eliminations at high pressure, the rates were off by a mean factor of 18.1 in ωB97M-V, 19.8 in PBE0-D3(BJ) and 86.0 in r²SCAN-D4. As free-energy barriers, in ωB97M-V, 8 differences between them of over 0.2 eV (0.68 on average) were 29% off, and 100% had the right sign. So ωB97M-V missed our pass mark (tenfold, with differences under 50% off and 85% right in sign). No transition metal's rate was checked, nor the slowing at low pressure. These rates aren't in the simulation.", "Ni(dmap)2": {"fastest_at_400_°C": "Ni(dmap)2 → NiH(dmap) + CH3N(CH3)CH2C(CH3)O", "doubts": ["Some of these results are doubtful; see the notes after them."], "log10 of the calculated channels' forward rate per second at 200, 300 and 400 °C": {"ωB97M-V": [-4.7, -1.4, 0.9], "PBE0-D3(BJ)": [-3.3, -0.3, 1.9], "r²SCAN-D4": [-3.3, 0.2, 2.5], "ωB97M(2)": [-8.7, -3.2, 0.1], "CCSD(T)": [-6.8, -1.6, 0.8]}, "notes_on_the_results": {"doubts": ["The total lacks Ni(dmap)2 → Ni(dmap)(CH3) + CH3N(CH3)CH2CHO, which has no rate but may be faster.", "The fastest channel, Ni(dmap)2 → NiH(dmap) + CH3N(CH3)CH2C(CH3)O, needs a change of spin, so its real rate may be lower by many powers of ten.", "ωB97M-V's energy of Ni(dmap)2 → NiH(dmap) + CH3N(CH3)CH2C(CH3)O is 44 kJ/mol below CCSD(T)'s 293 (both electronic), so the main value is unsure.", "The energy of Ni(dmap)2 → NiH(dmap) + CH3N(CH3)CH2C(CH3)O by ωB97M(2) lies 49 kJ/mol outside the other functionals' 243 to 262 (all electronic). Either side may be wrong."]}}, "AlH(CH3)2": {"fastest_at_400_°C": "AlH(CH3)2 → AlH(CH3) + CH3", "log10 of a ceiling on the calculated channels' forward rate per second at 200, 300 and 400 °C": {"ωB97M-V": [-20.9, -14.0, -9.5], "PBE0-D3(BJ)": [-19.9, -12.5, -7.8], "r²SCAN-D4": [-18.8, -11.5, -6.9], "ωB97M(2)": [-21.1, -13.9, -9.3], "CCSD(T)": [-20.2, -13.2, -8.7]}, "notes_on_the_results": {"doubts": ["The splitting of Al2H2(CH3)4 or Al3H3(CH3)6 isn't counted as decomposition. In ωB97M-V, under 0.1% of the formula units in 10 Pa are single AlH(CH3)2 at 100 °C, and 99.9% at 400 °C. The total lacks their reactions with each other, and the oligomers' own channels."]}}}}, "simulated_growth": {"about": "Simulated every 25 °C. Growth is the metal's atoms a nm² in the last cycle, and counts from 0.15. It's unlimited, as in chemical vapour deposition, if it's over 30 or if a dose of the precursor by itself still deposits over a quarter as much after 200 to 1,900 s of it, on the shared steps, which lack any traps or routes that this cycle's add. That deposit may then still be changing, by tenfold or more. What one reactant deposits otherwise is named at about that share, and etching is a net loss of the metal. Such rates assume an endless supply of gas. Self-limited growth needn't be saturated, since the cycle may clear the residues that stop a reactant by itself. A window is where growth is self-limited, the metal's share of the deposit is within 9 at.% of the film's, the precursor doesn't go on depositing with its residues, and no foreign solid is named. One is named only if it's favoured at the end of every dose (in unlimited growth, of the precursor's), among the elements and the incomplete set of compounds, nearly all binary, that were calculated. The face also has to hold over one atom a nm² of each of its foreign elements, even if only in whole ligands, so a solid may be favoured within a window too. Of several, the one that gains most for each of its atoms is named, though another may be more stable. Wherever growth passed those tests as self-limited, up to five cycles were also run with the precursor's dose 100 times as long, and likewise with that of any co-reactant with Al or Zn. The precursor's part of a deposit is its metal, and that co-reactant's is all the rest. Unless that part was then under 4.5 atoms a nm², or under 7.5 times the usual growth, whole runs followed with the dose 10 and 100 times as long, and one that swings gives its mean. A rise from one length to the next is steep if each usual dose's length adds over 0.15 atoms a nm², and over a quarter of the usual growth. Growth doesn't count as self-limited where that part passes 45 atoms a nm² (80 for the precursor on a metal, with a co-reactant of Si or B, or with one of Al or Zn where the precursor alone deposits under 0.15) with or after a steep rise, even if it then levels off. Where the hundredfold dose gave under 45, but over 13.5 and over 22.5 times the usual growth, a dose 1,000 times as long was run too, which counts only if its own rise is steep. All those runs start from the clean face, which a longer dose can poison sooner, so a rise can be missed. The amounts are given up to 400 °C, and not for the further runs. All four functionals put every checked deposition from a halide, a carbonyl or RuO4 too far uphill, by about half of its enthalpy's mean size, so a lack of growth, or etching, may be false even where they agree.", "doubt": "Any metal from the precursor by itself grows at this compound face's rates, though it would soon cover the face, so such growth may be false. As the precursor lands, a ligand already lets go of much of its hold on the metal, so its binding includes that, and its first barriers aren't those of the whole molecule. Whether a search finds such a form is partly chance, and can make similar precursors' binding differ by over 2 eV. The precursor's carbon has no sink in the model's main runs, so any that stays shuts the face, and limits the growth by assumption. A lack of deposition by the precursor alone, or a window's upper end, is therefore no sign that it's stable. In the other limit, if its carbon can also become graphite with no barrier, which may be too easy, the precursor alone first goes on depositing at 225 °C in rev-vdW-DF2. Only bare C atoms and chains become graphite, so any other fragments can jam the face, and delay that by over 100 K. In rev-vdW-DF2 at 50 to 125 and 250 to 400 °C a dose converts or removes nearly all of the main solid in the one layer within reach, so with a deeper reach it might go on. Near or below the simulated amounts of O*, DFT's layers rebuild the face or react, so their saturation is unsure, and a real face may go on reacting. Whether rev-vdW-DF2 has a window rests on which adsorbates are assumed to crowd each other.", "rev-vdW-DF2": {"outcomes": {"50 °C": "growth; a dose converts or removes nearly all of the main solid within reach, so the amounts may depend on that assumed depth; the co-reactant by itself, from the clean face, goes on depositing its own metal", "75 to 125 °C": "the cycles deposit an excess of the co-reactant's metal, off the film's composition, with solid Al4C3 favoured; a dose converts or removes nearly all of the main solid within reach, so the amounts may depend on that assumed depth; the co-reactant by itself, from the clean face, goes on depositing its own metal", "150 to 225 °C": "the cycles deposit an excess of the co-reactant's metal, off the film's composition, with solid C favoured; the co-reactant by itself, from the clean face, goes on depositing its own metal", "250 to 275 °C": "the cycles deposit an excess of the co-reactant's metal, off the film's composition, with solid Al2O3 favoured; a dose converts or removes nearly all of the main solid within reach, so the amounts may depend on that assumed depth; the co-reactant by itself, from the clean face, goes on depositing its own metal", "300 to 475 °C": "the cycles deposit an excess of the co-reactant's metal, off the film's composition, with solid C favoured; a dose converts or removes nearly all of the main solid within reach, so the amounts may depend on that assumed depth; the co-reactant by itself, from the clean face, goes on depositing its own metal", "500 to 650 °C": "unlimited growth, off the film's composition, with solid C favoured; a dose converts or removes nearly all of the main solid within reach, so the amounts may depend on that assumed depth; the co-reactant by itself, from the clean face, goes on depositing its own metal"}, "°C": [100, 150, 200, 250, 300, 350, 400], "Ni in a cycle": [6.4, 3.9, 3.4, 7.2, 14, 20, 8.0], "Al in a cycle": [820, 7600, 37000, 180000, 660000, 58000, 1600], "Ni from the precursor alone, with no sink for its carbon": [0, 0.018, 0.011, 0.32, 0.053, 0.023, 0.068], "the same if its residues can form solids": [0, 0.018, 0.011, 0.3, 0.038, 0.023, 0.1], "Ni from the precursor alone, if its residues can form solids, and its carbon graphite, with no barrier": [0, 0.018, 0.023, 1.5, 0.17, 0.023, 0.1], "atoms from AlH(CH3)2 alone, in one dose after a long exposure of the clean face": [820, 5300, 32000, 250000, 980000, 1800000, 2100000], "still_changing_in_the_last_cycle": "125, 200 and 275 to 375 °C", "C left in broken ligands by its first dose": [0, 0, 3.8, 10, 10, 8.0, 1.5]}, "r²SCAN+rVV10": {"outcomes": {"50 °C": "self-limited growth, off the film's composition, with solid Al2O3 favoured", "75 °C": "growth, off the film's composition, with solid Al2O3 favoured; the co-reactant by itself, from the clean face, goes on depositing its own metal", "100 °C": "growth; a dose converts or removes nearly all of the main solid within reach, so the amounts may depend on that assumed depth; the co-reactant by itself, from the clean face, goes on depositing its own metal", "125 to 150 °C": "the cycles deposit an excess of the co-reactant's metal, off the film's composition, with solid Al4C3 favoured; a dose converts or removes nearly all of the main solid within reach, so the amounts may depend on that assumed depth; the co-reactant by itself, from the clean face, goes on depositing its own metal", "175 °C": "the cycles deposit an excess of the co-reactant's metal, off the film's composition, with solid Al2O3 favoured; the co-reactant by itself, from the clean face, goes on depositing its own metal", "200 °C": "the cycles deposit an excess of the co-reactant's metal, off the film's composition, with solid AlN favoured; the co-reactant by itself, from the clean face, goes on depositing its own metal", "225 to 250 °C": "the cycles deposit an excess of the co-reactant's metal, off the film's composition, with solid Al2O3 favoured; the co-reactant by itself, from the clean face, goes on depositing its own metal", "275 to 300 °C": "the cycles deposit an excess of the co-reactant's metal, off the film's composition, with solid Al2O3 favoured; a dose converts or removes nearly all of the main solid within reach, so the amounts may depend on that assumed depth; the co-reactant by itself, from the clean face, goes on depositing its own metal", "325 to 375 °C": "the cycles deposit an excess of the co-reactant's metal, off the film's composition, with solid Al2O3 favoured; the co-reactant by itself, from the clean face, goes on depositing its own metal", "400 °C": "the cycles deposit an excess of the co-reactant's metal, with solid C favoured; the co-reactant by itself, from the clean face, goes on depositing its own metal", "425 to 475 °C": "the cycles deposit an excess of the co-reactant's metal, off the film's composition, with solid C favoured; the co-reactant by itself, from the clean face, goes on depositing its own metal", "500 to 650 °C": "the cycles deposit an excess of the co-reactant's metal, off the film's composition, with solid C favoured; a dose converts or removes nearly all of the main solid within reach, so the amounts may depend on that assumed depth; the co-reactant by itself, from the clean face, goes on depositing its own metal"}, "°C": [100, 150, 200, 250, 300, 350, 400], "Ni in a cycle": [6.1, 6.1, 3.5, 4.0, 5.5, 3.3, 0], "Al in a cycle": [9.2, 370, 4300, 20000, 140000, 400000, 18000], "Ni from the precursor alone, with no sink for its carbon": [-0.012, 0.017, 0.028, 0.086, 0.0091, 0.0094, 0.017], "Ni from the precursor alone, if its residues can form solids, and its carbon graphite, with no barrier": [-0.012, 0.017, 0.028, 0.17, 0.014, 0.0094, 0.02], "atoms from AlH(CH3)2 alone, in one dose after a long exposure of the clean face": [11, 370, 2800, 25000, 170000, 740000, 1900000], "atoms a nm² in a cycle with longer doses of AlH(CH3)2": {"50 °C": {"times as long": [1, 10, 100], "Ni": [0.19, 0.96, 2.6], "Al": [0.12, 0.96, 6.1]}}, "still_changing_in_the_last_cycle": "175, 225 to 250, 300 to 375 and 425 °C", "C left in broken ligands by its first dose": [0, 0, 3.6, 10, 9.4, 5.2, 0.21]}, "optB88-vdW": {"outcomes": {"50 °C": "growth, off the film's composition, with solid Al2O3 favoured; the co-reactant by itself, from the clean face, goes on depositing its own metal", "75 °C": "growth, off the film's composition; a dose converts or removes nearly all of the main solid within reach, so the amounts may depend on that assumed depth; the co-reactant by itself, from the clean face, goes on depositing its own metal", "100 to 125 °C": "the cycles deposit an excess of the co-reactant's metal, off the film's composition, with solid Al4C3 favoured; a dose converts or removes nearly all of the main solid within reach, so the amounts may depend on that assumed depth; the co-reactant by itself, from the clean face, goes on depositing its own metal", "150 to 175 °C": "the cycles deposit an excess of the co-reactant's metal, off the film's composition, with solid AlN favoured; the co-reactant by itself, from the clean face, goes on depositing its own metal", "200 °C": "the cycles deposit an excess of the co-reactant's metal, off the film's composition, with solid Al2O3 favoured; the co-reactant by itself, from the clean face, goes on depositing its own metal", "225 to 250 °C": "the cycles deposit an excess of the co-reactant's metal, off the film's composition, with solid C favoured; the co-reactant by itself, from the clean face, goes on depositing its own metal", "275 °C": "the cycles deposit an excess of the co-reactant's metal, off the film's composition, with solid C favoured; a dose converts or removes nearly all of the main solid within reach, so the amounts may depend on that assumed depth; the co-reactant by itself, from the clean face, goes on depositing its own metal", "300 °C": "the cycles deposit an excess of the co-reactant's metal, off the film's composition, with solid C favoured; the co-reactant by itself, from the clean face, goes on depositing its own metal", "325 to 375 °C": "the cycles deposit an excess of the co-reactant's metal, off the film's composition, with solid C favoured; a dose converts or removes nearly all of the main solid within reach, so the amounts may depend on that assumed depth; the co-reactant by itself, from the clean face, goes on depositing its own metal", "400 °C": "the cycles deposit an excess of the co-reactant's metal, with solid C favoured; the co-reactant by itself, from the clean face, goes on depositing its own metal; the precursor by itself deposits more if its residues can form Ni3C (which is unstable to its elements at 300 °C, and so stands for an impure film)", "425 to 525 °C": "the cycles deposit an excess of the co-reactant's metal, off the film's composition, with solid C favoured; a dose converts or removes nearly all of the main solid within reach, so the amounts may depend on that assumed depth; the co-reactant by itself, from the clean face, goes on depositing its own metal", "550 to 650 °C": "unlimited growth, off the film's composition, with solid C favoured; a dose converts or removes nearly all of the main solid within reach, so the amounts may depend on that assumed depth; the co-reactant by itself, from the clean face, goes on depositing its own metal"}, "°C": [100, 150, 200, 250, 300, 350, 400], "Ni in a cycle": [6.8, 4.1, 4.0, 3.7, 2.4, 14, 0], "Al in a cycle": [130, 2600, 9500, 1000, 26000, 700, 760], "Ni from the precursor alone, with no sink for its carbon": [0, 0.061, 0.0075, 0.12, 0.025, 0.024, 0.13], "the same if its residues can form solids": [0, 0.061, 0.0075, 0.11, 0.029, 0.024, 0.19], "Ni from the precursor alone, if its residues can form solids, and its carbon graphite, with no barrier": [0, 0.061, 0.023, 0.79, 0.03, 0.024, 0.19], "atoms from AlH(CH3)2 alone, in one dose after a long exposure of the clean face": [130, 1300, 2300, 1700, 22000, 57000, 110000], "still_changing_in_the_last_cycle": "175 to 250, 350 to 375 and 425 to 450 °C", "C left in broken ligands by its first dose": [0, 0, 6.9, 11, 9.9, 5.0, 0.76]}, "RPBE": {"outcomes": {"50 °C": "the cycles deposit an excess of the co-reactant's metal, off the film's composition, with solid Al2O3 favoured; the co-reactant by itself, from the clean face, goes on depositing its own metal", "75 to 125 °C": "the cycles deposit an excess of the co-reactant's metal, off the film's composition; the co-reactant by itself, from the clean face, goes on depositing its own metal", "150 to 200 °C": "the cycles deposit an excess of the co-reactant's metal, off the film's composition, with solid Al2O3 favoured; the co-reactant by itself, from the clean face, goes on depositing its own metal", "225 to 250 °C": "unlimited growth, off the film's composition, with solid AlN favoured; the co-reactant by itself, from the clean face, goes on depositing its own metal", "275 to 400 °C": "the cycles deposit an excess of the co-reactant's metal, with solid C favoured; the co-reactant by itself, from the clean face, goes on depositing its own metal", "425 to 525 °C": "unlimited growth, off the film's composition, with solid C favoured; the co-reactant by itself, from the clean face, goes on depositing its own metal", "550 to 600 °C": "the cycles deposit an excess of the co-reactant's metal, off the film's composition, with solid C favoured; a dose converts or removes nearly all of the main solid within reach, so the amounts may depend on that assumed depth; the co-reactant by itself, from the clean face, goes on depositing its own metal", "625 to 650 °C": "unlimited growth, off the film's composition, with solid C favoured; a dose converts or removes nearly all of the main solid within reach, so the amounts may depend on that assumed depth; the co-reactant by itself, from the clean face, goes on depositing its own metal"}, "°C": [100, 150, 200, 250, 300, 350, 400], "Ni in a cycle": [4.1, 3.5, 2.3, 1.7, 0, 0, 0.005], "Al in a cycle": [1100, 11000, 10000, 4600, 3500, 5000, 8500], "Ni from the precursor alone, with no sink for its carbon": [0, 0, 0.21, 1.9, 16, 160, 1100], "Ni from the precursor alone, if its residues can form solids, and its carbon graphite, with no barrier": [0, 0, 0.21, 2.0, 17, 170, 1200], "atoms from AlH(CH3)2 alone, in one dose after a long exposure of the clean face": [1300, 11000, 2800, 5100, 3200, 4800, 8500], "still_changing_in_the_last_cycle": "175 to 275 °C", "C left in broken ligands by its first dose": [0, 0, 0.014, 0.62, 0.056, 0.012, 0.0064]}, "rev-vdW-DF2, if every adsorbate crowds every other": {"50 °C": "no growth of Ni2Al3, with solid Al2O3 favoured", "75 °C": "self-limited growth", "100 to 125 °C": "no growth of Ni2Al3, with solid Al2O3 favoured; the co-reactant by itself, from the clean face, goes on depositing its own metal", "150 °C": "growth, off the film's composition, with solid Al4C3 favoured; the co-reactant by itself, from the clean face, goes on depositing its own metal", "175 °C": "growth, off the film's composition, with solid C favoured; the co-reactant by itself, from the clean face, goes on depositing its own metal", "200 to 225 °C": "the cycles deposit an excess of the co-reactant's metal, off the film's composition, with solid Al2O3 favoured; the co-reactant by itself, from the clean face, goes on depositing its own metal", "250 °C": "the cycles deposit an excess of the co-reactant's metal, with solid Al2O3 favoured; the co-reactant by itself, from the clean face, goes on depositing its own metal", "275 °C": "no growth of Ni2Al3, with solid Al2O3 favoured; the co-reactant by itself, from the clean face, goes on depositing its own metal", "300 to 650 °C": "the cycles deposit an excess of the co-reactant's metal, with solid Al2O3 favoured; the co-reactant by itself, from the clean face, goes on depositing its own metal"}}, "one_simulated_cycle": {"about": "Cycle 100 of rev-vdW-DF2's simulation at 50 °C, on each nm². Only the largest amounts are given.", "doses": [{"dose": "Ni(dmap)2", "gases_given_off_less_taken_up": {"Ni(dmap)2(g)": -7.1, "AlH2(dmap)(g)": 5.2, "Al(dmap)(CH3)2(g)": 3.8, "H2(g)": 1.7, "Al(CH3)3(g)": 1.2}, "left_after_its_purge": {"Ni(dmap)*": 1.8, "Al(dmap)(CH3)*": 1.6, "dmap*": 1.2, "Ni*": 0.66, "Al(dmap)*": 0.62}, "change_in_solids": {"NiAl(s)": 9.0, "Ni2Al3(s)": -1.9, "NiAl3(s)": -1.4, "Ni5Al3(s)": 0.16}}, {"dose": "AlH(CH3)2", "gases_given_off_less_taken_up": {"AlH(CH3)2(g)": -49, "Al(CH3)3(g)": 36, "H2(g)": 25, "[AlH(CH3)2]2(g)": -8.0, "Al(dmap)(CH3)2(g)": 5.2, "AlH2(dmap)(g)": 0.02}, "left_after_its_purge": {"CH3*": 4.8, "AlH2(CH3)*": 4.7, "Al*": 4.2, "H*": 3.2, "Al(CH3)*": 2.0, "AlH(CH3)*": 1.1}, "change_in_solids": {"NiAl(s)": -9.0, "Ni2Al3(s)": 4.5, "NiAl3(s)": 3.2, "Ni5Al3(s)": -0.16, "Ni3Al4(s)": 0.029}}]}, "simulated_window_up_to_400_°C": {"rev-vdW-DF2": "none", "r²SCAN+rVV10": "none", "optB88-vdW": "none", "RPBE": "none", "agreement": "No functional has one.", "rev-vdW-DF2, if every adsorbate crowds every other": "75 °C", "solids_within_a_cycle": "At 50 °C rev-vdW-DF2 favours solid Al2O3 after Ni(dmap)2, by 0.26 eV an atom. The model keeps such atoms on top, for another dose to remove, so a real film may be less pure, or that solid.", "self-limited growth, without the window's other conditions": {"rev-vdW-DF2": "none", "r²SCAN+rVV10": "50 °C", "optB88-vdW": "none", "RPBE": "none"}}}